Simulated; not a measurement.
{"series": "AlH2(EtCp)* → AlH(EtCp)* + H* (EtCp is ethylcyclopentadienyl, C7H9), on the clean faces of conductors", "what_changes": "the face", "about": "These values are gathered from the members' own records, and the series may have further members that aren't given here. A pair of members is compared in the methods that have both. The methods disagree on it if two put it in opposite orders, each by more than any stated margin, and it's otherwise too close to tell if one is within that margin. Signs are counted likewise. A percentage is null where the mean size is within the margin. Agreement between methods doesn't show that they're right.", "quantities": [{"quantity": "the reaction's energy, in eV", "methods_and_checks": ["Plane-wave PAW DFT. rev-vdW-DF2 made the structures and vibrations, from starts that learned potentials proposed, and r²SCAN+rVV10, optB88-vdW and RPBE are single points on those structures. optB88-vdW is close kin to rev-vdW-DF2, so their agreement shows little, and RPBE has no dispersion, so it binds large fragments too weakly. A star marks what is adsorbed. Each fragment is alone in its cell on a clean face, where a film that grows is crowded and rough. Energies are electronic, with no zero-point energy unless they say so. Against 9 binding energies of H, O and small molecules on Ru, Rh and Ir, derived from measurements, the mean absolute error was 0.33 eV (29% of the mean size) in rev-vdW-DF2, 0.49 (43%) in r²SCAN+rVV10, 0.33 (29%) in optB88-vdW and 0.29 (25%) in RPBE. In rev-vdW-DF2, all of them were too strong. RPBE's error is mostly that of NH₃ and two alkanes, which it binds too weakly or not at all. In rev-vdW-DF2, 7 differences between them of over 0.2 eV (0.61 on average) were 25% off, and 100% had the right sign. So rev-vdW-DF2 missed our pass mark (0.2 eV and 25%, with differences under 50% off and 85% right in sign). Trends between faces are barely tested. No measured case had a halogen, a precursor or a large ligand, or was on Mo or a compound. In all 26 whole reactions that were checked against tabulated enthalpies (of metal halides, carbonyls and RuO₄), all four methods put the way from the gaseous precursor to the film too far uphill, by a mean 1.6 to 1.9 eV a molecule (47% to 57% of the mean size). Their spread doesn't show this error, and how it's shared among the steps is unknown."], "members": [{"member": "CoAl(110)", "note": "AlH2(EtCp)* has a ring that lies on the slab, and holds its Al by only one carbon, so it's well on the way to splitting. AlH(EtCp)* has a ring that lies on the slab, and holds its Al by only one carbon, so it's well on the way to splitting.", "rev-vdW-DF2": -0.02, "r²SCAN+rVV10": -0.01, "RPBE": 0.04}, {"member": "IrAl(110)", "note": "AlH2(EtCp)* is 0.12 eV higher in rev-vdW-DF2 in the lowest pose found with no bond past the usual limit. AlH2(EtCp)* has a pose 0.74 eV lower in rev-vdW-DF2 that counts as broken, though its Al–H distance is only 2.25 Å, so its energy depends on where a bond is taken to end. AlH(EtCp)* has a ring that lies on the slab, and holds its Al by only one carbon, so it's well on the way to splitting.", "rev-vdW-DF2": -0.78, "r²SCAN+rVV10": -0.95, "optB88-vdW": -0.57, "RPBE": -0.44}, {"member": "NiAl(100)", "note": "AlH2(EtCp)* has a ring that lies on the slab, and holds its Al by only one carbon, so it's well on the way to splitting. AlH(EtCp)* has a ring that lies on the slab, and holds its Al by only one carbon, so it's well on the way to splitting.", "rev-vdW-DF2": -0.08, "r²SCAN+rVV10": 0.01, "optB88-vdW": -0.11, "RPBE": -0.07}, {"member": "NiAl(110)", "rev-vdW-DF2": -0.13, "r²SCAN+rVV10": -0.13, "optB88-vdW": -0.13, "RPBE": -0.04}, {"member": "Ni₂Al₃(10-11)", "note": "AlH2(EtCp)* has a ring that lies on the slab, and holds its Al by only one carbon, so it's well on the way to splitting.", "rev-vdW-DF2": 0.07, "r²SCAN+rVV10": 0.17, "optB88-vdW": 0.02, "RPBE": -0.77}, {"member": "RuAl(100)", "rev-vdW-DF2": 0.77, "r²SCAN+rVV10": 0.92, "optB88-vdW": 0.74, "RPBE": 0.65}, {"member": "RuAl(110)", "note": "AlH2(EtCp)* has a ring that lies on the slab, and holds its Al by only one carbon, so it's well on the way to splitting. AlH(EtCp)* has a ring that lies on the slab, and holds its Al by only one carbon, so it's well on the way to splitting.", "rev-vdW-DF2": 0.05, "r²SCAN+rVV10": 0.05, "optB88-vdW": 0.08, "RPBE": 0.08}]}, {"quantity": "the barrier, as the rise from the reactants to the highest of them, the top and the products, in eV", "methods_and_checks": ["Plane-wave PAW DFT. rev-vdW-DF2 made the structures and vibrations, from starts that learned potentials proposed, and r²SCAN+rVV10, optB88-vdW and RPBE are single points on those structures. optB88-vdW is close kin to rev-vdW-DF2, so their agreement shows little, and RPBE has no dispersion, so it binds large fragments too weakly. A star marks what is adsorbed. Each fragment is alone in its cell on a clean face, where a film that grows is crowded and rough. Energies are electronic, with no zero-point energy unless they say so. Against 15 barriers of small molecules on Ru, Rh, Ir and NiAl, derived from measurements (three are those of functionals that match molecular beams, one of them RPBE), the mean absolute error was 0.41 eV (46% of the mean size) in rev-vdW-DF2, 0.50 (55%) in r²SCAN+rVV10, 0.35 (39%) in optB88-vdW and 0.16 (18%) in RPBE. On average rev-vdW-DF2 put the 7 from the gas 0.56 eV (77%) too low, the 5 splittings on the surface 0.29 eV (31%) too low and the 3 recombinations 0.28 eV (22%) too high. In rev-vdW-DF2, 29 differences between them of over 0.2 eV (0.87 on average) were 58% off, and 86% had the right sign. So rev-vdW-DF2 missed our pass mark (0.2 eV and 25%, with differences under 50% off and 85% right in sign). RPBE met it. Trends between faces are barely tested. No measured case had a halogen, a precursor or a large ligand, or was on Mo or a silicide. In all 26 whole reactions that were checked against tabulated enthalpies (of metal halides, carbonyls and RuO₄), all four methods put the way from the gaseous precursor to the film too far uphill, by a mean 1.6 to 1.9 eV a molecule (47% to 57% of the mean size). Their spread doesn't show this error, and how it's shared among the steps is unknown."]}]}